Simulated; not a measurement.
{"formula": "GaAl4Sb5", "space_group": "Imm2", "property": "point defect", "of": {"defect": "Ga on Al's site", "site": ["Al", "4d", 0, 0.4004, 0.0001]}, "method": {"name": "DD-RSH-CAM supercell at one k-point, with the atoms held where r²SCAN+rVV10 left them after a search in PBEsol, and corrected for its size", "program": "VASP 6.6.1, with our DFT code for the band gap and the permittivities, and pydefect 0.10.1 for the correction", "known_error": "This sort of defect wasn't checked systematically, but donors' levels deeper than 0.1 eV were 0.4 eV from measured ones on average, and anion vacancies' 0.2 eV."}, "notes": ["Charges from +2 to −2 were calculated, in a supercell of 50 atoms whose images lie 10.7 Å apart. There, at one mean-value k-point, away from Γ, VASP relaxed 14 defect structures with PBEsol, and then, with r²SCAN+rVV10, the best at each charge that the defect held. A relaxation stops, often at its first step in the second functional, once it is predicted to gain under 4 meV more in the first or 8 meV in the second, and that gain is counted. One that runs out of steps may have up to 50 meV left. The size correction (after Kumagai and Oba) uses a static permittivity of 12.2 to 12.3 by axis. Of two sites it is on the one that is lowest at a charge of 0, by 0.01 eV in PBEsol. Its other charges were started only there, and on another site its levels may differ.", "An electron that might trap itself beside it wasn't sought. Only the nearest neighbours are listed, so longer bonds may be left out.", "The remaining notes are on the crystal's structure and ground state.", "The gap in r²SCAN+rVV10 is typically 20 to 30% too narrow, by our tests.", "With spin–orbit coupling a gap in r²SCAN+rVV10 is usually too narrow, so it needn't be nearer the real one than the gap without."], "structure": {"cell": {"a": 4.35, "b": 21.729, "c": 6.142}, "sites": [["Ga", "2a", 0, 0, 0], ["Al", "4d", 0, 0.1996, 0.0005], ["Al", "4d", 0, 0.4004, 0.0001], ["Sb", "2b", 0, 0.5, 0.7476], ["Sb", "4d", 0, 0.0994, 0.7503], ["Sb", "4d", 0, 0.2999, 0.7506]], "relaxed_in": "r²SCAN+rVV10", "starting_structure": "a calculated one from the Materials Project"}, "values": {"host_band_gap_eV": 1.64, "stable_charges": [0], "transition_levels": []}, "ground_state": {"method": "r²SCAN+rVV10", "program": "our DFT code", "energy_above_hull_meV_per_atom": 1, "magnetic_order": "none"}, "notes_on_the_results": {"notes": ["VASP then ran DD-RSH-CAM on one of the defect's structures and on the perfect cell, with the atoms held. Those are the states that were stable in r²SCAN or might become so, and the hybrid hasn't tested any other charge. The valence-band top is the perfect cell's highest level, moved by r²SCAN's step from its k-point to the true top, and the gap of 1.6 eV is DD-RSH-CAM's by our DFT code. These values leave out spin–orbit coupling, which narrows the ground state's gap by 0.22 eV. DD-RSH-CAM's share of exact exchange falls from 100% at short range to 9% at long range, which is the inverse of the crystal's electronic permittivity, and is half way between at 0.4 Å.", "The defect is neutral at every Fermi level, with no level found in the gap. No positive state was found to be stable in the gap. No negative state was found to be stable in the gap.", "Counting from the valence-band top, the study from r²SCAN+rVV10's energies, in HSE06's gap of 1.6 eV, has no level in the gap.", "At a charge of 0, it has 4 Sb at 2.65 Å, where Al had 4 Sb at 2.66 Å."]}, "run_times": {"this_property": ["Our DFT code, r²SCAN DFPT permittivity and Born charges with their ground state (10 atoms, 64 k-points, 432-point k-mesh for the density and further k-points of its own for the field's response): 61 s on 16 vCPUs (Intel Xeon).", "Our DFT code, RPA@r²SCAN dielectric matrix at one q-point with its ground state (10 atoms, 4 k-points, 1,211 empty bands, 150 eV screening cutoff): 42 s on 16 vCPUs (AMD EPYC).", "Our DFT code, DD-RSH-CAM single point (10 atoms, 64 k-points): 2.1 min on 16 vCPUs (AMD EPYC).", "Our DFT code, DD-RSH-CAM's screened stand-in single point with band energies (10 atoms, 64 k-points, bands at 5 k-points): 3.5 min on 16 vCPUs (AMD EPYC).", "Our DFT code, r²SCAN single point, 2 runs (10 atoms): 7 s (36 k-points) and 18 s (200 k-points) on 4 vCPUs (Intel Xeon).", "Our DFT code, r²SCAN single point with band energies, 4 runs (10 atoms): from 9 s (36 k-points, bands at 10 k-points) to 20 s (36 k-points, bands at 62 k-points) on 4 vCPUs, summing to 60 s.", "Our DFT code, HSE06 single point with band energies (10 atoms, 64 k-points, bands at 3 k-points): 2.0 min on 16 vCPUs (AMD EPYC).", "Our DFT code, r²SCAN DFPT Γ-point phonons, permittivity and Born charges with their ground state (10 atoms, 64 k-points, 432-point k-mesh for the density and further k-points of its own for the field's response): 2.0 min on 16 vCPUs (AMD EPYC).", "pydefect, finite-size charge corrections, 12 runs: 2 to 3 s each on 4 vCPUs, summing to 25 s.", "Its runs, timed or not, include those on the perfect crystal, and the semilocal search for the defect's structures."]}}